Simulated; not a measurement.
{"formula": "Cr", "space_group": "Im-3m", "property": "relaxed structure and formation energy", "method": {"name": "r²SCAN", "program": "dft", "known_error": "On elements in our tests, it missed measured volumes by 1.5% on average."}, "notes": ["A learned potential took the relaxation's first steps, and DFT finished it. No distortion of lower symmetry was looked for, except any that an order of spins or orbitals brings, so the crystal may be unstable against one.", "The hull is built from a list of measured and predicted phases of these elements, in the same method. Most of those were relaxed by a learned potential and then loosely by DFT, which in a few left the potential's cell as it was.", "In our tests the cohesive energies of 22 transition metals missed by 0.4 eV per atom on average, and a compound carries its elements' errors in proportion.", "The states at the Fermi level are averaged over about 0.1 eV.", "r²SCAN can give a metal moments that are too large, or that the real one lacks, and can choose the wrong order.", "r²SCAN's large moments on Cr made several metals' volumes over 5% too large in our tests."], "caution": "Some of these results are doubtful; see the notes after them.", "values": {"formation_energy_eV_per_atom": 0.0, "energy_above_hull_meV_per_atom": 0, "cohesive_energy_eV_per_atom": 3.49, "band_gap_eV": 0.0, "states_at_fermi_level_per_eV_per_atom": 0.1, "unenhanced_sommerfeld_coefficient_mJ_per_K2_per_mol_of_atoms": 0.24, "density_g_per_cm3": 6.65, "volume_Å3_per_atom": 12.99, "magnetic_order": "antiferromagnetic", "kind_of_order_is_decided_in_this_method": true, "net_moment_μB_per_formula_unit": 0.0, "dimensions_of_bonding": 3, "is_polar": false, "nearest_neighbours_Å": {"Cr–Cr": 2.56}, "neighbours": {"Cr": "14 Cr (8 at 2.56 and 6 at 2.96 Å)"}}, "measured": ["Measured at an unlisted temperature: a = 2.884 Å (National Bureau of Standards (U.S.), Circular 539, 5, 1955; COD 5000220). The relaxed volume is 8.2% larger.", "The measured magnetic order is antiferromagnetic, an incommensurate spin-density wave (quoted by Böni et al., arXiv:1103.0161, 2011).", "The measured ordered moment of its Cr atoms is 0.62 μB (quoted by Pathak et al., arXiv:2611.08894, 2026).", "The measured Néel temperature is 311 K, on a single crystal (quoted by Osquiguil et al., arXiv:1212.1408, 2012).", "The measured slope of the bulk modulus with pressure is 4.74, in a third-order Birch–Murnaghan fit, at room temperature, by x-ray diffraction under pressure, on a powder (Anzellini et al., Scientific Reports, 2022).", "The measured isotropic shear modulus is 115 GPa (quoted by WebElements). In a magnet, the spins and their domains can soften a measured modulus.", "The measured isotropic Young's modulus is 280 GPa, on bulk chromium (quoted by Seghir and Arscott, Scientific Reports, 2015). In a magnet, the spins and their domains can soften a measured modulus.", "The measured isotropic Poisson's ratio is 0.21, at room temperature (quoted by Wikipedia).", "The measured longitudinal speed of sound is 6.61 km/s, at 293 K (quoted by Wikipedia).", "The measured transverse speed of sound is 4 km/s, at 293 K (quoted by Wikipedia).", "The measured Debye temperature is 630 K, in the low-temperature limit (quoted by Chen and Sundman, Acta Materialia, 2001).", "The measured melting point is 2180 K (quoted by Naplekov and Yanovsky, arXiv:2508.06308, 2025).", "Another published value of the melting point is 2134 K, by differential thermal analysis (Ioroi et al., Journal of Phase Equilibria and Diffusion, 2022).", "The measured heat capacity is 23.4 J/(K·mol of atoms), at 298 K, from a thermochemical table (quoted by the CRC Handbook of Chemistry and Physics, 2000).", "The measured standard entropy is 23.8 J/(K·mol of atoms), at 298 K, from a thermochemical table (quoted by the CRC Handbook of Chemistry and Physics, 2000).", "The measured linear thermal expansion is 5.1 × 10⁻⁶/K, in an anomaly at the antiferromagnetic transition, at 293 K, from a compilation of the literature, on a vacuum-annealed sample (assessed by Corruccini and Gniewek, NBS Monograph 29, 1961).", "The measured resistivity is 12.5 μΩ cm, at 293 K (quoted by Wikipedia).", "The measured Sommerfeld coefficient is about 1.3 mJ/K² per mole of formula units, from 1.8 to 10 K, from the specific heat (Galkin et al., Physica B: Condensed Matter, 2003).", "The measured work function is 4.5 ± 0.15 eV, at room temperature, by photoelectric yield, on a polycrystalline film (Eastman, Physical Review B, 1970).", "The measured formation enthalpy of a vacancy is 2 ± 0.2 eV, from 296 to 2,049 K, by positron annihilation (Smedskjaer et al., 1985).", "The measured elastic constants are C₁₁ = 350 GPa, C₁₂ = 67.8 GPa and C₄₄ = 100.8 GPa, at room temperature, on a single crystal (quoted by Yousefpour and Bhattacharya, arXiv:2612.09144, 2026). In a magnet, the spins and their domains can soften a measured modulus.", "A real order can be non-collinear, or repeat over a longer distance than any of the few arrangements that are calculated.", "An ordered moment that is measured by neutrons includes the orbital part, and in an antiferromagnet is lowered by zero-point fluctuations of the spins, while a calculated one is the spin within a sphere.", "Measured: Sommerfeld coefficient 1.47 mJ/(K²·mol of atoms) (low-temperature calorimetry).", "Measured: Sommerfeld coefficient 1.42 mJ/(K²·mol of atoms).", "Measured: Sommerfeld coefficient 1.4 mJ/(K²·mol of atoms) (bcc).", "Measured: band gap 0 eV (bcc, a metal, no gap).", "Measured: cohesive energy 4.1 eV per atom.", "Measured: cohesive energy 4.1 eV per atom (sublimation energy).", "Measured: density 7.1 g/cm³ (bcc).", "Measured: density 7.19 g/cm³ (at STP).", "Measured: density 7.1 g/cm³ (bcc, 293 K).", "Measured: volume 11.99 Å³/atom (diffraction)."], "structure": {"cell": {"a": 2.961}, "sites": [["Cr", "2a", 0, 0, 0]], "relaxed_in": "r²SCAN", "before_relaxation": {"source": "a measured one from the Crystallography Open Database", "space_group": "Im-3m", "cell": {"a": 2.884}, "sites": [["Cr", "2a", 0, 0, 0]]}}, "notes_on_the_results": {"notes": ["Its volume ends 8% larger than in the measured structure from which it began, which is beyond the usual error.", "The formation energy is relative to antiferromagnetic bcc Cr.", "Learned potentials relaxed some other structures of this formula and put them higher, and DFT didn't calculate them, so one may still be lower.", "It has no gap, as the valence and conduction bands overlap, by at least 0.48 eV."]}, "run_times": {"relaxation_and_ground_state": ["r²SCAN single point, 16 runs: from 1 s (1 atom, 17×17×17 k-mesh, light settings) to 43 s (2 atoms, 2,916 k-points, spin-polarised, light settings) on 4 vCPUs (AMD EPYC), summing to 3.1 min.", "r²SCAN relaxation, 4 runs: from 5 s (1 atom, 20×20×20 k-mesh, 4 steps) to 32 s (2 atoms, 8,788 k-points, spin-polarised, 5 steps) on 4 vCPUs (AMD EPYC), summing to 71 s.", "r²SCAN single point with band energies, 3 runs (2 atoms, 8,788 k-points, spin-polarised): from 8 s (bands at 6 k-points) to 16 s (bands at 288 k-points) on 4 vCPUs (AMD EPYC), summing to 39 s.", "Together these used 20 vCPU-minutes."]}}